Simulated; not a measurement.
{"formula": "Tl5SbSe4", "space_group": "C2/m", "property": "band gap", "method": {"name": "HSE06, without phonons or spin–orbit coupling, but for the values that name the coupling", "program": "dft", "known_error": "In our tests on 27 semiconductors to which it gave under 1 eV, HSE06 missed the measured gap by 0.2 eV on average."}, "notes": ["HSE06's band edges were sought on its k-mesh, at points where the ground state's bands lie at or near their edges, and where its own levels pointed to a narrower gap. So a place that symmetry doesn't fix is usually taken from those bands, and is only rough.", "The change that spin–orbit coupling makes to the gap is from HSE06 made self-consistent with it.", "In our tests on 16 gaps under 4 eV, HSE06 with the coupling was 0.2 eV narrower than measured on average, and it can be 1 eV narrower in an ionic crystal.", "Coordinates of k are in the reciprocal axes of the conventional cell.", "The remaining notes are on the crystal's structure and ground state.", "The ground state's two gaps alone don't show whether spin–orbit coupling has inverted the bands."], "caution": "Some of these results are doubtful; see the notes after them.", "structure": {"cell": {"a": 18.423, "b": 4.259, "c": 8.379, "beta": 113.84}, "sites": [["Tl", "2a", 0, 0, 0], ["Tl", "4i", 0.2951, 0, 0.1849], ["Tl", "4i", 0.3484, 0, 0.7226], ["Sb", "2c", 0, 0, 0.5], ["Se", "4i", 0.1607, 0, 0.5335], ["Se", "4i", 0.4635, 0, 0.2439]], "relaxed_in": "r²SCAN+rVV10", "starting_structure": "a calculated one from the Alexandria database"}, "values": {"band_gap_eV": 0.46, "gap_type": "indirect", "valence_top_at": "zone-boundary point k = (0.5, 0.5, 0)", "conduction_bottom_at": "near k = (0.65, 0.42, −0.19)", "least_direct_gap_eV": 0.5, "least_direct_gap_at": "zone-boundary point k = (0.5, 0.5, 0)", "band_gap_with_spin_orbit_eV": 0.34, "least_direct_gap_with_spin_orbit_eV": 0.38}, "ground_state": {"method": "r²SCAN+rVV10", "program": "dft", "energy_above_hull_meV_per_atom": 34, "band_gap_eV": 0.27, "band_gap_with_spin_orbit_eV": 0.17, "magnetic_order": "none"}, "notes_on_the_results": {"notes": ["At their nearest, the two edges' k-points lie 0.18 Å⁻¹ apart.", "In so narrow a gap the coupling may have inverted the bands, which this calculation doesn't check."]}, "run_times": {"this_property": ["HSE06 single point with band energies, 2 runs (10 atoms, 80 k-points): 26 s (bands at 5 k-points) and 37 s (bands at 8 k-points) on 32 vCPUs (Intel Xeon).", "HSE06 single point with band energies, 4 runs (10 atoms): from 8 s (16 k-points, bands at 7 k-points) to 40 s (30 k-points, bands at 6 k-points) on 16 vCPUs, summing to 88 s.", "HSE06+SOC single point with band energies, 3 runs (10 atoms, 30 k-points): from 2.4 min (bands at 3 k-points) to 3.2 min (bands at 10 k-points) on 32 vCPUs (Intel Xeon), summing to 8.4 min.", "Together these used 5.5 vCPU-hours."]}}